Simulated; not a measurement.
{"formula": "Au5Zn3", "space_group": "Immm", "property": "optical response and colour of a metal", "method": {"name": "r²SCAN", "program": "dft", "known_error": "In our tests on 21 metals, its reflectance near 633 nm missed the measured one by 4 percentage points in the median, but by 19 to 28 in copper, TiN and AuAl₂, and in an earlier test by 38 in VN."}, "notes": ["The spectrum is that of independent particles, without local fields or spin–orbit coupling. The free electrons' damping isn't calculated, but taken as 0.1 eV. The transitions between bands are smeared by 0.1 eV, and their lifetimes, which would smooth peaks and dips, are left out.", "A reflectance is a flat surface's at normal incidence, and the colour is that of its mirror reflection in daylight. They and ε are means over polarisations. The film is free-standing and has that mean ε, and the sunlight is AM1.5G. The sphere is far smaller than the wavelength, and a value for a range is a mean over photon energy.", "r²SCAN puts the filled d bands of Au too high, so any transitions from them begin too low, in a true metal by some tenths of an eV.", "The lowest plasmon is taken as the first energy at which ε₁ rises through zero with an ε₂ under 2, or under 5 if that zero is sharp."], "values": {"unscreened_plasma_energy_of_free_electrons_eV": 8.04, "least_unscreened_plasma_energy_over_polarisations_eV": 7.67, "polarisation_of_plasmon_and_onset": "none, as they are those of the mean ε", "lowest_plasmon_eV": null, "interband_onset_eV": null, "reflectance_percent": {"450 nm": 61, "550 nm": 71, "633 nm": 78, "650 nm": 80}, "permittivity_at_633_nm": {"ε1": -15, "ε2": 8.6}, "interband_ε2": {"0.5 eV": 97, "0.75 eV": 38, "1 eV": 19, "1.25 eV": 11, "1.5 eV": 6.5, "2 eV": 8.0, "3 eV": 6.6, "5 eV": 4.3}, "plasmonic_quality_−ε1/ε2_at_633_nm": 1.7, "colour_CIELAB": {"L*": 88, "a*": 1, "b*": 10, "C*": 10}, "sunlight_absorbed_by_an_opaque_piece_percent": 19, "daylight_through_a_10_nm_film_percent": 37, "width_of_hyperbolic_range_eV": 0.0, "absorption_of_a_small_sphere_in_water_um2_per_um3": {"400 to 700 nm": 24, "700 to 1350 nm": 1.3}, "mean_interband_ε2_from_800_to_2500_nm": 27}, "structure": {"cell": {"a": 3.623, "b": 4.229, "c": 16.896}, "sites": [["Au", "2a", 0, 0, 0], ["Au", "4i", 0, 0, 0.2426], ["Au", "4j", 0.5, 0, 0.382], ["Zn", "2c", 0.5, 0.5, 0], ["Zn", "4j", 0.5, 0, 0.1257]], "relaxed_in": "r²SCAN", "starting_structure": "a calculated one from the Alexandria database"}, "ground_state": {"method": "r²SCAN", "program": "dft", "energy_above_hull_meV_per_atom": 19, "magnetic_order": "none"}, "notes_on_the_results": {"notes": ["The free electrons' plasma energy is 8.04 eV (8.2 along a, 8.2 along b and 7.7 along c). The mean ε₁ first rises through zero at 5.96 eV, but with an ε₂ of 4.1 that is too damped to count as a plasmon. With such a loss a zero counts only if its width is under a fifth of its energy, and this one's width is more than that energy. The mean ε has no plasmon up to 22 eV.", "Up to 8 eV, the mean ε₂ of the transitions between bands has a local peak of 8.0 at 2.2 eV. It is already over 1 at 0.3 eV, the lowest energy that is looked at, so no onset is given.", "At 633 nm, depending on the polarisation, it reflects 77% along a, 80% along b and 79% along c, a contrast of 3 points.", "The absorption of a small sphere of it in water has no strong, clear peak between 0.5 and 5 eV, but rises to 97 μm² per μm³ by 5 eV. The sphere's plasmon needs ε₁ near −3.5 and a small ε₂.", "From 6.92 eV to 7.64 eV, ε₁ is negative for one polarisation and positive for another, and that is the widest of several such stretches. But to count as hyperbolic it has to be larger in size than ε₂ in both, and no such range is 0.05 eV wide. Within that stretch it comes nearest at 7.40 eV, where ε is 0.18 + 3.6i along a, −0.15 + 3.9i along b and 0.19 + 3.8i along c.", "The remaining notes are on the crystal's structure and ground state.", "The crystal lies 19 meV per atom above another structure of this formula, one from the Materials Project in space group Ibam."]}, "run_times": {"this_property": ["r²SCAN single point with independent-particle optics (8 atoms, 480 k-points, 240-point k-mesh for the optics, 108 bands, k·p interpolation between the k-points): 1.7 min on 4 vCPUs (Intel Xeon)."]}}